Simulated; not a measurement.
{"formula": "Cs3Tl2NpSe6", "space_group": "C2/m", "property": "Mössbauer parameters", "of": {"nucleus": "237Np"}, "method": {"name": "r²SCAN+rVV10", "program": "dft", "known_error": "In our tests its isomer shifts missed 6 measured ones by 6 mm/s on average, of a range of 92."}, "notes": ["The parameters are for atoms at rest. They are calculated with harder PAW data than usual. Velocities are for the γ ray of 59.54 keV. The coupling is eQVzz, for the ground level's tabulated quadrupole moment Q of +3886 mb (Stone, IAEA, INDC(NDS)-0833, 2021).", "The isomer shift is against NpAl₂, from the density at the nucleus by a straight line that is fitted to the measured shifts of 6 sites. So few sites, of which only one is in a metal, make the known error itself unsure. The one of Np(VI) was missed by 16 mm/s when it was left out of the fit. We haven't compared this nucleus's calculated couplings with measured ones.", "Spin–orbit coupling is left out, which can move the gradients at and beside Tl and Np. In our tests it moved some heavy elements' by next to nothing, and Bi's in Bi₂Se₃ by over half.", "The gradients are those of the magnetic state, whose order, uneven filling of the orbitals or slight distortion can give a site a gradient or an asymmetry that the structure's symmetry forbids.", "The remaining notes are on the crystal's structure and ground state.", "A partly filled 5f shell has several states in r²SCAN, and a calculation can end in one that is up to 0.1 eV per atom above the lowest, with another gap and another ranking of the magnetic orders.", "The ground state's moments on neptunium are the spins alone, without the orbital moments that spin–orbit coupling brings. The real moments on neptunium, and their order, may be quite different, or they may vanish.", "r²SCAN puts the filled 5f levels of neptunium too high and the empty ones too low, which can close a gap, and then makes its magnetic order unreliable.", "r²SCAN+rVV10 can give a metal moments that are too large, or that the real one lacks, and can choose the wrong order."], "caution": "The crystal's structure or ground state is in some doubt; see the notes after the results.", "structure": {"cell": {"a": 7.397, "b": 12.847, "c": 8.649, "beta": 106.22}, "sites": [["Cs", "2a", 0, 0, 0], ["Cs", "4g", 0, 0.3251, 0], ["Tl", "4h", 0, 0.1647, 0.5], ["Np", "2d", 0, 0.5, 0.5], ["Se", "4i", 0.2468, 0, 0.6937], ["Se", "8j", 0.2231, 0.3401, 0.6874]], "relaxed_in": "r²SCAN+rVV10", "starting_structure": "a calculated one from the Alexandria database"}, "values": {"sites": {"Np": {"isomer_shift_mm_per_s": -3, "quadrupole_coupling_mm_per_s": null}}}, "ground_state": {"method": "r²SCAN+rVV10", "program": "dft", "energy_above_hull_meV_per_atom": 93, "magnetic_order": "ferromagnetic", "kind_of_order_is_decided_in_this_method": false}, "notes_on_the_results": {"notes": ["At Np the calculation gives a quadrupole coupling eQVzz of +5.13 mm/s, from Vzz = +2.62 at 52° to its shortest bond (to Se) and η = 0.43 (a coarser mesh of k-points changes it by 0.43 mm/s), with Vzz in 10²¹ V/m².", "No quadrupole coupling is given as a value, since the f shell may be partly filled, and this calculation can't be relied on for which of its orbitals are filled.", "No hyperfine field is given, since at Np it usually comes mostly from the 5f electrons' orbital moment, which needs spin–orbit coupling.", "The remaining notes are on the crystal's structure and ground state.", "The magnetic order is undecided, since an order that lay near or below parallel spins in rougher runs has no final run on this structure."]}, "run_times": {"this_property": ["r²SCAN+rVV10 single point with electric field gradients, 2 runs (24 atoms, spin-polarised, 800 eV cutoff): 22 min (120 k-points) and 61 min (240 k-points) on 32 vCPUs (Intel Xeon)."]}}